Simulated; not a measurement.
{"series": "Substitutes for Al, and its vacancy, at the 30° Shockley partial (P core) in AlP", "what_changes": "the defect", "about": "These values are gathered from the members' own records, and the series may have further members that aren't given here. A pair of members is compared in the methods that have both. The methods disagree on it if two put it in opposite orders, each by more than any stated margin, and it's otherwise too close to tell if one is within that margin. Signs are counted likewise. A percentage is null where the mean size is within the margin. Agreement between methods doesn't show that they're right.", "quantities": [{"quantity": "the binding energy at the best place found, with the Fermi level at mid-gap unless a note says otherwise, in eV (positive for attraction)", "methods_and_checks": ["Plane-wave PAW DFT, on periodic arrays of dislocations 1 to 4 nm apart. r²SCAN relaxed the structures, and the other methods are single points. This kind of calculation missed its small check against measurements. In Si, r²SCAN binds neutral O 44% and neutral B 90% more strongly than measured, and neutral Au 53% more weakly, though measurements average over sites. A weaker check of sites, mostly against images of nitride alloys, passed with 9 of 10: in eight cases in GaN, AlN and diamond (four from one experiment) r²SCAN puts the solute on the observed side of the core, as its size alone would, and in GaN it picks the dislocation that gathers more Al, but not the one that gathers more Mg. Binding energies in other hosts, and the charge levels, are unchecked."], "members": [{"member": "vacancy", "note": "Its charge is +1 at the core and +1 in the perfect crystal. In r²SCAN the clean cell would itself take up charge at that Fermi level, so the neutral line isn't the true reference there. Its record lists other doubts.", "r²SCAN": 1.44, "HSE06": 1.37, "dielectric-dependent r²SCAN hybrid": 1.5}, {"member": "Be", "note": "Its charge is −1 at the core and −1 in the perfect crystal. In r²SCAN the clean cell would itself take up charge at that Fermi level, so the neutral line isn't the true reference there. Its record lists other doubts."}, {"member": "B", "note": "In r²SCAN the clean cell would itself take up charge at that Fermi level, so the neutral line isn't the true reference there.", "r²SCAN": 0.36, "HSE06": 0.37, "dielectric-dependent r²SCAN hybrid": 0.37}, {"member": "C", "note": "Its charge is +1 at the core and +1 in the perfect crystal. The guest has left its site and is bonded to Al, as when it changes places with a neighbour, both at the core and in the perfect crystal. In r²SCAN the clean cell would itself take up charge at that Fermi level, so the neutral line isn't the true reference there. Its record lists other doubts.", "r²SCAN": 0.77, "HSE06": 0.78, "dielectric-dependent r²SCAN hybrid": 0.8}, {"member": "Mg", "note": "Its charge is −1 at the core and −1 in the perfect crystal. In r²SCAN the clean cell would itself take up charge at that Fermi level, so the neutral line isn't the true reference there. Its record lists other doubts.", "r²SCAN": 0.64, "HSE06": 0.65, "dielectric-dependent r²SCAN hybrid": 0.66}, {"member": "Si", "note": "Its charge is +1 at the core and +1 in the perfect crystal. In r²SCAN the clean cell would itself take up charge at that Fermi level, so the neutral line isn't the true reference there. Its record lists other doubts.", "r²SCAN": 0.09, "HSE06": 0.09, "dielectric-dependent r²SCAN hybrid": 0.09}, {"member": "P", "note": "Its charge is 0 at the core and +2 in the perfect crystal. In r²SCAN the clean cell would itself take up charge at that Fermi level, so the neutral line isn't the true reference there.", "r²SCAN": 0.7, "HSE06": 0.47, "dielectric-dependent r²SCAN hybrid": 0.57}, {"member": "Ti", "note": "In r²SCAN the clean cell would itself take up charge at that Fermi level, so the neutral line isn't the true reference there. Its record lists other doubts.", "r²SCAN": 0.51, "HSE06": 0.47, "dielectric-dependent r²SCAN hybrid": 0.5}, {"member": "Cr", "note": "Its charge is −1 at the core and 0 in the perfect crystal. In r²SCAN the clean cell would itself take up charge at that Fermi level, so the neutral line isn't the true reference there. Its record lists other doubts.", "r²SCAN": 0.8, "HSE06": 0.99, "dielectric-dependent r²SCAN hybrid": 0.96}, {"member": "Mn", "note": "Its charge is −1 at the core and −1 in the perfect crystal. In r²SCAN the clean cell would itself take up charge at that Fermi level, so the neutral line isn't the true reference there. Its record lists other doubts.", "r²SCAN": 0.59, "HSE06": 0.62, "dielectric-dependent r²SCAN hybrid": 0.63}, {"member": "Fe", "note": "Its charge is −1 at the core and 0 in the perfect crystal. In r²SCAN the clean cell would itself take up charge at that Fermi level, so the neutral line isn't the true reference there. Its record lists other doubts."}, {"member": "Ni", "note": "Its charge is −1 at the core and −1 in the perfect crystal. In r²SCAN the clean cell would itself take up charge at that Fermi level, so the neutral line isn't the true reference there. Its record lists other doubts.", "r²SCAN": 0.71, "HSE06": 0.72, "dielectric-dependent r²SCAN hybrid": 0.7}, {"member": "Cu", "note": "Its charge is −1 at the core and −1 in the perfect crystal. In r²SCAN the clean cell would itself take up charge at that Fermi level, so the neutral line isn't the true reference there. Its record lists other doubts.", "r²SCAN": 0.95, "HSE06": 1.01, "dielectric-dependent r²SCAN hybrid": 1.0}, {"member": "Zn", "note": "Its charge is −1 at the core and −1 in the perfect crystal. In r²SCAN the clean cell would itself take up charge at that Fermi level, so the neutral line isn't the true reference there. Its record lists other doubts."}, {"member": "Ga", "note": "In r²SCAN the clean cell would itself take up charge at that Fermi level, so the neutral line isn't the true reference there.", "r²SCAN": 0.04, "HSE06": 0.03, "dielectric-dependent r²SCAN hybrid": 0.03}, {"member": "Ge", "note": "Its charge is +1 at the core and +1 in the perfect crystal. In r²SCAN the clean cell would itself take up charge at that Fermi level, so the neutral line isn't the true reference there. Its record lists other doubts.", "r²SCAN": 0.02, "HSE06": 0.02, "dielectric-dependent r²SCAN hybrid": 0.02}, {"member": "As", "note": "Its charge is 0 at the core and +1 in the perfect crystal. In r²SCAN the clean cell would itself take up charge at that Fermi level, so the neutral line isn't the true reference there.", "r²SCAN": 0.78, "HSE06": 0.7, "dielectric-dependent r²SCAN hybrid": 0.74}, {"member": "Cd", "note": "Its charge is −1 at the core and −1 in the perfect crystal. In r²SCAN the clean cell would itself take up charge at that Fermi level, so the neutral line isn't the true reference there. Its record lists other doubts.", "r²SCAN": 0.63, "HSE06": 0.64, "dielectric-dependent r²SCAN hybrid": 0.65}, {"member": "In", "note": "In r²SCAN the clean cell would itself take up charge at that Fermi level, so the neutral line isn't the true reference there.", "r²SCAN": 0.21, "HSE06": 0.21, "dielectric-dependent r²SCAN hybrid": 0.21}, {"member": "Sn", "note": "Its charge is +1 at the core and +1 in the perfect crystal. In r²SCAN the clean cell would itself take up charge at that Fermi level, so the neutral line isn't the true reference there. Its record lists other doubts.", "r²SCAN": -0.07, "HSE06": -0.08, "dielectric-dependent r²SCAN hybrid": -0.08}, {"member": "Au", "note": "Its charge is −1 at the core and −1 in the perfect crystal. In r²SCAN the clean cell would itself take up charge at that Fermi level, so the neutral line isn't the true reference there. Its record lists other doubts.", "r²SCAN": 1.23, "HSE06": 1.25, "dielectric-dependent r²SCAN hybrid": 1.27}]}]}